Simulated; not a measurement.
{"formula": "TeF6", "space_group": "Pnma", "property": "spin–orbit splittings at the band edges", "method": {"name": "r²SCAN with spin–orbit coupling", "program": "dft", "known_error": "In our tests on 11 semiconductors with no atom heavier than tellurium, r²SCAN's split-off energies were typically 5% under the measured ones (in Carrier and Wei, arXiv:cond-mat/0403409), while its gaps are usually too narrow, and its spin splittings have had only one test against measurement (Sakano et al., arXiv:1205.3005)."}, "notes": ["The bands, and so the gap, were made self-consistent with spin–orbit coupling, with no atom moved.", "The crystal has an inversion, which with time reversal keeps every level twofold, so no band's spins are split.", "The remaining notes are on the crystal's structure and ground state.", "In a crystal of molecules, the gap in r²SCAN+rVV10 was typically 35 to 45% narrower than by G₀W₀ in our tests."], "values": {"r²SCAN_gap_without_the_coupling_eV": 5.62, "r²SCAN_gap_with_the_coupling_eV": 5.63, "valence_top_at": "Γ", "conduction_bottom_at": "Γ", "valence_spin_splitting_meV": 0, "valence_spin_splitting_coefficient_α_eV_Å": 0, "conduction_spin_splitting_meV": 0, "conduction_spin_splitting_coefficient_α_eV_Å": 0}, "structure": {"cell": {"a": 9.298, "b": 8.451, "c": 4.897}, "sites": [["Te", "4c", 0.1268, 0.25, 0.0902], ["F", "4c", 0.0084, 0.25, 0.7903], ["F", "4c", 0.2445, 0.25, 0.3916], ["F", "8d", 0.0152, 0.0964, 0.2496], ["F", "8d", 0.239, 0.0967, 0.9325]], "relaxed_in": "r²SCAN+rVV10", "starting_structure": "a calculated one from the Materials Project"}, "ground_state": {"method": "r²SCAN+rVV10", "program": "dft", "energy_above_hull_meV_per_atom": 0, "magnetic_order": "none"}, "notes_on_the_results": {"notes": ["Without the coupling, neither edge is a threefold level that lies clear of the other bands, so no split-off energy is given."]}, "run_times": {"this_property": ["r²SCAN single point (28 atoms, 24 k-points): 14 s on 4 vCPUs (AMD EPYC).", "r²SCAN single point (28 atoms, 108 k-points): 10 s on 16 vCPUs (Intel Xeon).", "r²SCAN single point with band energies (28 atoms, 24 k-points, bands at 54 k-points): 13 s on 16 vCPUs (AMD EPYC).", "r²SCAN single point with band energies (28 atoms, 24 k-points, bands at 4 k-points): 15 s on 4 vCPUs (AMD EPYC).", "r²SCAN+SOC single point with band energies (28 atoms, 24 k-points, with a search for the band edges): 5.6 min on 16 vCPUs (AMD EPYC).", "Together these used 97 vCPU-minutes."]}}